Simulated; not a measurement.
{"formula": "BaSeO3", "space_group": "P2_1/m", "property": "Seebeck coefficient against doping and temperature", "of": {"carriers": "electrons"}, "method": {"name": "Boltzmann equation at a constant relaxation time, on r²SCAN's bands with spin–orbit coupling", "program": "The DFT code and BoltzTraP2 26.3.1"}, "notes": ["BoltzTraP2 interpolated the bands from 257 k-points that symmetry leaves distinct, and misses further points near the edges by about 1 meV.", "Each mass is that of one parabolic band with as many electrons and the same conductivity or Seebeck coefficient.", "The values without an axis are for grains of all orientations side by side. In so low a symmetry the axes are the conductivity's principal ones, which are found anew at each doping and temperature.", "While one sign of carrier conducts, the coefficient depends on how the relaxation time changes with energy, and not on its length. The second set of values has scattering in proportion to the density of states, which in doped crystals missed measurements by more, nearly always falling short, and sometimes had the wrong sign.", "Doping only moves the Fermi level in the static crystal's bands, which is crude at 10²¹ per cm³. Phonon drag and polarons are left out, and whether the crystal can be so doped or so heated isn't calculated.", "The remaining notes are on the crystal's structure and ground state.", "The gap in r²SCAN is typically 20 to 30% too narrow, by our tests."], "caution": "Some of these results are doubtful; see the notes after them.", "values": {"net_doping_per_cm3": [1e+18, 1e+19, 1e+20, 1e+21], "seebeck_coefficient_microvolt_per_K": {"300 K": [-597, -400, -215, -84], "600 K": [-707, -509, -314, -140], "900 K": [-760, -562, -365, -178]}, "seebeck_coefficient_with_scattering_by_density_of_states_microvolt_per_K": {"300 K": [-518, -322, -138, -38], "600 K": [-631, -433, -241, -96], "900 K": [-703, -505, -310, -143]}, "seebeck_coefficient_by_axis_microvolt_per_K": {"best conducting": {"300 K": [-599, -402, -217, -85], "600 K": [-704, -506, -311, -132], "900 K": [-749, -551, -353, -161]}, "second": {"300 K": [-596, -399, -213, -86], "600 K": [-715, -518, -324, -157], "900 K": [-783, -584, -388, -206]}, "third": {"300 K": [-592, -395, -211, -78], "600 K": [-698, -500, -305, -127], "900 K": [-745, -547, -350, -159]}}, "conductivity_over_relaxation_time_1e18_per_ohm_m_s": {"300 K": [0.02, 0.19, 1.8, 13], "600 K": [0.014, 0.14, 1.4, 12], "900 K": [0.012, 0.12, 1.2, 11]}, "conductivity_over_relaxation_time_by_axis_1e18_per_ohm_m_s": {"best conducting": {"300 K": [0.026, 0.26, 2.5, 18], "600 K": [0.02, 0.2, 1.9, 16], "900 K": [0.016, 0.16, 1.6, 14]}, "second": {"300 K": [0.02, 0.2, 1.9, 13], "600 K": [0.015, 0.15, 1.4, 12], "900 K": [0.013, 0.13, 1.3, 12]}, "third": {"300 K": [0.012, 0.12, 1.1, 7.8], "600 K": [0.0087, 0.087, 0.84, 6.7], "900 K": [0.0068, 0.068, 0.67, 5.8]}}, "fermi_level_above_the_conduction_band_bottom_eV": {"300 K": [-0.11, -0.05, 0.01, 0.12], "600 K": [-0.3, -0.18, -0.06, 0.1], "900 K": [-0.5, -0.33, -0.14, 0.06]}, "conductivity_mass_in_electron_masses": {"300 K": [1.4, 1.5, 1.5, 2.2], "600 K": [2.0, 2.0, 2.0, 2.4], "900 K": [2.4, 2.4, 2.4, 2.7]}, "seebeck_mass_in_electron_masses": {"300 K": [2.2, 2.2, 2.3, 2.9], "600 K": [2.6, 2.6, 2.6, 2.8], "900 K": [2.6, 2.6, 2.6, 2.6]}, "highest_power_factor_over_relaxation_time_1e10_W_per_m_K2_s": {"300 K": 10, "600 K": 23, "900 K": 34}, "doping_at_that_power_factor_per_cm3": {"300 K": 4e+20, "600 K": 8e+20, "900 K": 1e+21}, "seebeck_coefficient_at_that_power_factor_microvolt_per_K": {"300 K": -124, "600 K": -158, "900 K": -178}, "gap_of_these_bands_eV": 4.36}, "structure": {"cell": {"a": 4.71, "b": 5.658, "c": 6.866, "beta": 107.11}, "sites": [["Ba", "2e", 0.1566, 0.25, 0.292], ["Se", "2e", 0.4322, 0.25, 0.838], ["O", "2e", 0.8069, 0.25, 0.8808], ["O", "4f", 0.3236, 0.017, 0.6768]], "relaxed_in": "r²SCAN", "starting_structure": "a calculated one from the Materials Project"}, "ground_state": {"method": "r²SCAN", "program": "dft", "energy_above_hull_meV_per_atom": 0, "magnetic_order": "none"}, "notes_on_the_results": {"notes": ["The bands have a gap of 4.36 eV, against a gap of 4.36 eV without spin–orbit coupling.", "Within 0.3 eV of their bottom, the conduction bands have minima at a point near k = (0.5, 0.29, −0.5) (2 valleys). Here k is in the reciprocal axes of the conventional cell. Valleys with a barrier of under 15 meV between them count as one.", "The highest power factor is sought among the dopings of 10¹⁷ to 10²¹ per cm³ that give the coefficient the carriers' own sign, and leave the Fermi level within 0.5 eV of the gap. At 900 K it is still rising at one of those limits."], "on_the_method": {"known_error": "In our only tests with gaps over 1 eV in r²SCAN, on three oxides and TiCoSb, whose gaps reach 2.2 eV, it fell short of all 14 measured coefficients, typically by a third."}}, "run_times": {"this_property": ["r²SCAN+SOC single point with band energies, 3 runs (10 atoms, 60 k-points): from 12 s (bands at 21 k-points) to 33 s (bands at 194 k-points) on 16 vCPUs (AMD EPYC), summing to 62 s.", "BoltzTraP2, band interpolation and Boltzmann transport (10 atoms, 9 bands, 257 irreducible k-points): 7 s on 4 vCPUs (AMD EPYC).", "BoltzTraP2, band interpolation and search for valleys (10 atoms, 9 bands, 257 irreducible k-points): 3 s on 4 vCPUs (AMD EPYC).", "Together these used 17 vCPU-minutes."]}}